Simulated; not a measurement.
{"formula": "LiMgAl3H12", "space_group": "P2_1/c", "property": "spin–orbit splittings at the band edges", "method": {"name": "r²SCAN with spin–orbit coupling", "program": "dft", "known_error": "In our tests on 11 semiconductors with no atom heavier than tellurium, r²SCAN's split-off energies were typically 5% under the measured ones (in Carrier and Wei, arXiv:cond-mat/0403409), while its gaps are usually too narrow, and its spin splittings have had only one test against measurement (Sakano et al., arXiv:1205.3005)."}, "notes": ["The bands, and so the gap, were made self-consistent with spin–orbit coupling, with no atom moved.", "The crystal has an inversion, which with time reversal keeps every level twofold, so no band's spins are split.", "Coordinates of k are in the reciprocal axes of the conventional cell.", "The remaining notes are on the crystal's structure and ground state.", "The gap in r²SCAN is typically 20 to 30% too narrow, by our tests."], "structure": {"cell": {"a": 8.278, "b": 8.741, "c": 14.019, "beta": 124.71}, "sites": [["Li", "4e", 0.1305, 0.0281, 0.3806], ["Mg", "4e", 0.3707, 0.0308, 0.1168], ["Al", "4e", 0.0411, 0.7485, 0.0034], ["Al", "4e", 0.2354, 0.1313, 0.8452], ["Al", "4e", 0.4765, 0.6226, 0.8608], ["H", "4e", -0.0014, 0.6253, 0.9072], ["H", "4e", 0.0507, 0.6867, 0.1146], ["H", "4e", 0.0422, 0.0271, 0.7841], ["H", "4e", 0.1261, 0.1204, 0.0623], ["H", "4e", 0.2098, 0.1883, 0.323], ["H", "4e", 0.2452, 0.661, 0.5463], ["H", "4e", 0.2986, 0.073, 0.5461], ["H", "4e", 0.3409, 0.624, 0.9088], ["H", "4e", 0.3609, 0.1039, 0.9856], ["H", "4e", 0.3786, 0.5066, 0.7513], ["H", "4e", 0.3839, 0.0709, 0.8123], ["H", "4e", 0.4786, 0.7123, 0.3078]], "relaxed_in": "r²SCAN", "starting_structure": "a calculated one from the Materials Project"}, "values": {"r²SCAN_gap_without_the_coupling_eV": 5.56, "r²SCAN_gap_with_the_coupling_eV": 5.56, "valence_top_at": "near k = (0.27, 0, −0.67)", "conduction_bottom_at": "near k = (0.5, 0.17, 0)", "valence_spin_splitting_meV": 0, "valence_spin_splitting_coefficient_α_eV_Å": 0, "conduction_spin_splitting_meV": 0, "conduction_spin_splitting_coefficient_α_eV_Å": 0}, "ground_state": {"method": "r²SCAN", "program": "dft", "energy_above_hull_meV_per_atom": 39, "magnetic_order": "none"}, "notes_on_the_results": {"notes": ["Without the coupling, neither edge is a threefold level that lies clear of the other bands, so no split-off energy is given."]}, "run_times": {"this_property": ["r²SCAN+SOC single point with band energies (68 atoms, 12 k-points, with a search for the band edges over many further k-points): 33 s on 16 vCPUs (AMD EPYC)."]}}